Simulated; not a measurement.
{"formula": "Ba4AgTlI2", "space_group": "P2/m", "property": "magnetic ground state among collinear orders", "method": {"name": "r²SCAN+rVV10", "program": "dft", "known_error": "On metals with no moment on V to Ni or in an f shell in our tests, it told rightly whether a magnet has a net moment or is an antiferromagnet in 4 of 7, gave moments to 7 of 18 that have no magnetic order, and made weak magnets' moments several times too large. Its competing phases and elements may have used any of our builds. Put on one zero, their energies agreed within 0.13 meV per atom in nine of ten, but about one magnetic run in fifty ended in another state."}, "notes": ["The moments are spins alone, and a site's is that within a sphere whose radius is about 0.4 of its atom's shortest bond.", "A label such as Ba2 counts that element's sites, in the structure's order.", "The values with spin–orbit coupling rest on a further run, with no atom moved and the spins started along c. All the others leave it out.", "The polarisation is averaged over about 0.1 eV."], "caution": "Some of these results are doubtful; see the notes after them.", "values": {"magnetic_order": "ferromagnetic", "kind_of_order_is_decided_in_this_method": false, "net_moment_μB_per_formula_unit": 0.63, "magnetisation_T": 0.021, "site_moments_μB": {"Ba2": 0.04, "Ag": 0.05}, "spin_polarisation_at_fermi_level_percent": 44, "with_spin_orbit": {"net_spin_moment_μB_per_formula_unit": 0.71}, "without_it_on_the_same_k_points": {"net_spin_moment_μB_per_formula_unit": 0.76}, "list_of_orders": [{"order": "parallel spins", "energy_meV_per_magnetic_atom": 0}, {"order": "no moments", "energy_meV_per_magnetic_atom": 17.3}]}, "structure": {"cell": {"a": 8.313, "b": 4.736, "c": 9.273, "beta": 107.01}, "sites": [["Ba", "2m", 0.252, 0, 0.7695], ["Ba", "2n", 0.2405, 0.5, 0.2235], ["Ag", "1a", 0, 0, 0], ["Tl", "1e", 0.5, 0.5, 0], ["I", "1f", 0, 0.5, 0.5], ["I", "1g", 0.5, 0, 0.5]], "relaxed_in": "r²SCAN+rVV10", "starting_structure": "a calculated one from the Alexandria database"}, "ground_state": {"method": "r²SCAN+rVV10", "program": "dft", "energy_above_hull_meV_per_atom": 61}, "notes_on_the_results": {"notes": ["By their coarse meshes of k-points, the list's energies can be several meV off.", "The magnetic order is undecided, since no order with opposed spins was tried. The values are for parallel spins. DFT often gives a metal weak moments that the real one lacks, so this one's may not be real.", "This is the lowest state found from two collinear starts. The list's distances and energies, per Ag, are from rougher runs with fewer k-points, on the structure relaxed from parallel spins. With the two compared states relaxed and with the full k-points, the best other state lies 16.5 meV per Ag higher. Most of the moment lies outside the spheres of the atoms that count as magnetic, so these energies aren't couplings between those atoms' spins."]}}